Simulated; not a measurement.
{"formula": "Li4ZnTeO6", "space_group": "C2", "property": "band gap", "method": {"name": "HSE06, without phonons or spin–orbit coupling, but for the values that name the coupling", "program": "dft", "known_error": "In our tests on crystals other than halides to which it gave 4 to 6 eV, HSE06 missed 14 measured band gaps by 0.4 eV on average, nearly always too narrow, and 28 edges of absorption by as much, either way."}, "notes": ["HSE06's band edges were sought on its k-mesh, at points where the ground state's bands lie at or near their edges, and where its own levels pointed to a narrower gap. So a place that symmetry doesn't fix is usually taken from those bands, and is only rough.", "The change that spin–orbit coupling makes to the gap is from HSE06 made self-consistent with it.", "Coordinates of k are in the reciprocal axes of the conventional cell."], "structure": {"cell": {"a": 5.196, "b": 8.915, "c": 5.14, "beta": 110.51}, "sites": [["Li", "2a", 0, 0, 0], ["Li", "2a", 0, 0.3248, 0], ["Li", "2a", 0, 0.6633, 0], ["Li", "2b", 0, 0.1623, 0.5], ["Zn", "2b", 0, 0.8303, 0.5], ["Te", "2b", 0, 0.4959, 0.5], ["O", "4c", 0.2285, 0.4946, 0.2751], ["O", "4c", 0.2267, 0.6509, 0.7359], ["O", "4c", 0.2342, 0.3443, 0.7356]], "relaxed_in": "r²SCAN", "starting_structure": "a calculated one from the Open Quantum Materials Database"}, "values": {"band_gap_eV": 4.78, "gap_type": "indirect", "valence_top_at": "near k = (0.14, 1, −0.12)", "conduction_bottom_at": "Γ", "least_direct_gap_eV": 4.93, "least_direct_gap_at": "Γ", "band_gap_with_spin_orbit_eV": 4.78, "least_direct_gap_with_spin_orbit_eV": 4.94}, "ground_state": {"method": "r²SCAN", "program": "dft", "energy_above_hull_meV_per_atom": 0, "band_gap_eV": 3.57, "band_gap_with_spin_orbit_eV": 3.57, "magnetic_order": "none"}, "run_times": {"this_property": ["HSE06 single point with band energies, 2 runs (12 atoms): 6 s (36 k-points, bands at 1 k-point) and 9 s (60 k-points, bands at 6 k-points) on 16 vCPUs (AMD EPYC).", "HSE06+SOC single point with band energies (12 atoms, 36 k-points, bands at 1 k-point): 77 s on 16 vCPUs (Intel Xeon).", "Together these used 25 vCPU-minutes."]}}